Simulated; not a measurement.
{"formula": "Ce3PuN6", "space_group": "P-1", "property": "magnetic ground state among collinear orders", "method": {"name": "r²SCAN", "program": "dft", "known_error": "On compounds of Ce, Yb and the actinides in our tests, it told rightly whether a magnet has a net moment or is an antiferromagnet in 29 of 41, and gave moments to 30 of 43 that have no magnetic order."}, "notes": ["The moments are spins alone, and a site's is that within a sphere whose radius is about 0.4 of its atom's shortest bond.", "A label such as Pu1 counts that element's sites, in the structure's order.", "The values with spin–orbit coupling rest on a further run, with no atom moved and the spins started along c. All the others leave it out. A small change in an actinide's spin doesn't show that the coupling matters little.", "A partly filled 5f shell has several states in r²SCAN, and a calculation can end in one that is up to 0.1 eV per atom above the lowest, with another gap and another ranking of the magnetic orders. An order of the 5f electrons can distort a crystal far more here than it really does: in our tests it strained a cubic one by 3.5%.", "The moments on plutonium are the spins alone, without the orbital moment, which opposes the spin and is usually as large or larger. The real moments on plutonium, and their order, may be quite different, or they may vanish.", "r²SCAN puts the filled 5f levels of plutonium too high and the empty ones too low, so the real gap may be much wider than r²SCAN's.", "With spin–orbit coupling a gap in r²SCAN is usually too narrow, so it needn't be nearer the real one than the gap without."], "caution": "Some of these results are doubtful; see the notes after them.", "values": {"magnetic_order": "ferromagnetic", "kind_of_order_is_decided_in_this_method": false, "net_moment_μB_per_formula_unit": 2.0, "magnetisation_T": 0.15, "site_moments_μB": {"Pu1": 2.09, "Pu2": 2.08, "N4": -0.12, "N1": -0.06, "N2": -0.07, "N3": -0.14, "N5": -0.06, "N6": -0.06}, "with_spin_orbit": {"sizes_of_spin_moments_μB": {"Pu": 1.87}, "net_spin_moment_μB_per_formula_unit": 1.86}, "without_it_on_the_same_k_points": {"sizes_of_spin_moments_μB": {"Pu": 2.08}, "net_spin_moment_μB_per_formula_unit": 2.0}, "list_of_orders_from_another_structure_or_filling": [{"order": "spins opposed in none of the Pu–Pu pairs at 5.76 Å, 2/3 at 5.97 Å and 2/3 at 6.83 Å", "energy_meV_per_magnetic_atom": -89}, {"order": "spins opposed in half of the Pu–Pu pairs at 5.76 Å, half at 5.97 Å and half at 6.83 Å", "energy_meV_per_magnetic_atom": -89}, {"order": "spins opposed in half of the Pu–Pu pairs at 5.76 Å, half at 5.97 Å and 1/3 at 6.83 Å", "energy_meV_per_magnetic_atom": -88}, {"order": "spins opposed in all of the Pu–Pu pairs at 5.76 Å, 1/3 at 5.97 Å and 2/3 at 6.83 Å", "energy_meV_per_magnetic_atom": -87}, {"order": "parallel spins", "energy_meV_per_magnetic_atom": 0}]}, "structure": {"cell": {"a": 6.756, "b": 6.86, "c": 6.897, "alpha": 91.42, "beta": 90.96, "gamma": 92.17}, "sites": [["Ce", "2i", 0.0555, 0.756, 0.5617], ["Ce", "2i", 0.2489, 0.4451, 0.9489], ["Ce", "2i", 0.441, 0.9442, 0.2532], ["Pu", "1a", 0, 0, 0], ["Pu", "1h", 0.5, 0.5, 0.5], ["N", "2i", 0.0303, 0.6908, 0.8967], ["N", "2i", 0.0933, 0.9652, 0.3066], ["N", "2i", 0.2146, 0.4454, 0.5732], ["N", "2i", 0.2886, 0.0851, 0.9666], ["N", "2i", 0.412, 0.8087, 0.5562], ["N", "2i", 0.4451, 0.5905, 0.1906]], "relaxed_in": "r²SCAN", "starting_structure": "a calculated one from the Alexandria database"}, "ground_state": {"method": "r²SCAN", "program": "dft", "energy_above_hull_meV_per_atom": 37}, "notes_on_the_results": {"notes": ["By their coarse meshes of k-points, the list's energies can be several meV off.", "The crystal's relaxation began in space group R-3 with 20 atoms in the primitive cell, and didn't keep that symmetry.", "The magnetic order is undecided, since the lowest states are too close to rank with confidence. One of them has opposed spins and no net moment, and the values are for another.", "No state is clearly lower than this one, of those found from ten collinear starts. The list's distances and energies, per Pu, are from rougher runs with fewer k-points, on the structure to which parallel spins first relaxed. With the two compared states relaxed and with the full k-points, the best other state lies 0.2 meV per Pu lower. That is so slight that parallel spins are shown by convention. The gap depends on the order: in r²SCAN and on the same k-points, another state, with opposed spins and no net moment, has a gap that is 0.13 eV wider. The list leaves out further states, from +3.3 up. In the list, the state at 0 is a metal.", "The starting structure's symmetry leaves electrons in a partly filled degenerate level, so strains that split it were tried too, and led to this state.", "Parallel spins gain 117 meV per Pu on leaving the crystal's symmetry, under which the electrons share a degenerate level's orbitals equally. That comes from filling some of those orbitals rather than others, together with the distortion, and mostly from the filling if the atoms hardly move.", "Spin–orbit coupling, which the search of orders leaves out, splits an f shell's levels by itself, so the real crystal may gain nothing by distorting.", "The list is from before parallel spins gained 117 meV per Pu, so its differences hold much of that gain, and aren't couplings of the spins."]}}